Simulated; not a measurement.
{"formula": "YMnS3", "space_group": "Pnma", "property": "lattice thermal conductivity", "of": {"temperature_K": 600}, "method": {"name": "the phonons' Boltzmann equation with three-phonon, four-phonon and isotope scattering but none by electrons or spins, and wave-like tunnelling between branches, on forces from r²SCAN", "program": "The DFT code, phono3py 4.13 and FourPhonon 1.3, with our own scripts for the force constants", "known_error": "In our test on six metals, against the lattice's part in published calculations that have the electrons' scattering, three came within 15% and three were about 2 to 4 times too high, and four carbides and nitrides that we checked for their high values were 4 to 9 times too high."}, "notes": ["The crystal is taken as perfectly ordered, and any mixing of its elements on one kind of site, as in a solid solution, would usually lower the conductivity, and greatly if their masses differ widely.", "The conductivity is a mean over directions, for the perfect lattice as it is at 0 K, whether or not that survives to this temperature.", "The force constants were fitted to the forces in 70 randomly displaced supercells, without the long-range forces of Born charges, which need a gap.", "The forces are those of the ferromagnetic state that was calculated, at 0 K. Heat that the spins carry is left out, and so is their scattering of phonons. That scattering would lower the lattice's part, above all where the spins are disordered.", "In r²SCAN the crystal has no gap, or one of under 0.1 eV. Heat that electrons carry, which is most of a good metal's, is left out, and so is their scattering of phonons. In our test, InAs, InSb and black phosphorus, whose calculated gaps are under 0.1 eV, came within 13% of their measured conductivities. Cu, TiC and θ-TaN came within 15% of the lattice's part in published calculations that have that scattering, but W was 4 times as high. Al was about 2 to 3.5 times as high as published even without it. TiN, HfN, TaC and NbC, which were checked for their high values, were 4 to 9 times as high as published lattice parts.", "The strongest bonds set the cubic forces' share, which says little of a loosely held atom.", "The carriers' medians are weighted by the heat that each mode carries, and that of the free path needn't be the product of the other two. These medians follow whichever modes still carry the heat, so more scattering can raise them.", "Branches are counted from the lowest at each wavevector.", "The phonons' mesh has 315 wavevectors, and a listed mode's share of the heat is that of all its equivalent wavevectors together. The modes nearest Γ also stand for the longer waves that the mesh misses, so their shares, and those of the lowest frequencies, depend on the mesh. The four-phonon rates are sampled at random, so the lifetime and share of a mode that is scattered mostly that way can be far off.", "Tunnelling between branches is in the conductivity, and is left out of the shares of the heat and of the medians.", "An element's sites are numbered in the order in which the structure lists them.", "The heat capacity and the diffusivity too are the vibrations' alone.", "The supercells' electrons are smeared by 0.2 eV, which weakens any anomaly that comes from the Fermi surface.", "Wavevectors q are in the reciprocal axes of the conventional cell.", "The remaining notes are on the crystal's structure and ground state.", "r²SCAN can give a metal moments that are too large, or that the real one lacks, and can choose the wrong order."], "caution": "Some of these results are doubtful; see the notes after them.", "structure": {"cell": {"a": 7.06, "b": 8.928, "c": 6.213}, "sites": [["Y", "4c", 0.1117, 0.25, 0.4582], ["Mn", "4a", 0, 0, 0], ["S", "4c", 0.4681, 0.25, 0.6303], ["S", "8d", 0.1735, 0.5576, 0.6848]], "relaxed_in": "r²SCAN", "starting_structure": "a calculated one from the Alexandria database"}, "values": {"conductivity_W_per_m_K": 1.0, "conductivity_by_axis_W_per_m_K": {"a": 0.94, "b": 1.1, "c": 0.98}, "isotopically_pure_conductivity_W_per_m_K": 1.0, "conductivity_in_100_nm_grains_W_per_m_K": 0.95, "conductivity_by_axis_within_one_100_nm_grain_W_per_m_K": {"a": 0.88, "b": 1.1, "c": 0.88}, "frequency_below_which_heat_is_carried_in_100_nm_grains_cm-1": {"50%": 58, "90%": 227}, "percent_of_heat_by_the_lowest_three_branches_in_100_nm_grains": 51, "lattice_thermal_diffusivity_mm2_per_s": 0.5, "isochoric_heat_capacity_MJ_per_m3_K": 2.07, "heat_carriers": {"median_free_path_nm": 5.1, "median_speed_km_per_s": 2.5, "median_lifetime_ps": 1.8, "percent_of_heat_capacity_that_carries_half_the_heat": 0.7}, "frequency_below_which_heat_is_carried_cm-1": {"50%": 51, "90%": 220}, "percent_of_heat_by_frequency_cm-1": {"0 to 50": 50, "50 to 100": 23, "100 to 150": 9, "150 to 200": 5, "200 to 250": 7, "250 to 300": 5, "over 300": 2}, "percent_of_heat_by_branch": {"1": 17, "2": 21, "3": 18, "4": 9, "5": 2, "6": 2, "7 to 60": 31}, "modes_that_carry_the_most_heat": [{"branch": 3, "at": "q = (0, 0, 1/9)", "equivalent_wavevectors": 2, "frequency_cm-1": 31, "speed_km_per_s": 5.1, "lifetime_ps": 14, "percent_of_heat": 6.1}, {"branch": 3, "at": "q = (0, 1/5, 0)", "equivalent_wavevectors": 2, "frequency_cm-1": 41, "speed_km_per_s": 5.3, "lifetime_ps": 5.3, "percent_of_heat": 3.3}, {"branch": 3, "at": "q = (0, 1/5, 1/9)", "equivalent_wavevectors": 4, "frequency_cm-1": 50, "speed_km_per_s": 4.9, "lifetime_ps": 3.5, "percent_of_heat": 3.0}, {"branch": 2, "at": "q = (1/7, 0, 0)", "equivalent_wavevectors": 2, "frequency_cm-1": 23, "speed_km_per_s": 3.4, "lifetime_ps": 13, "percent_of_heat": 2.9}, {"branch": 2, "at": "q = (0, 1/5, 0)", "equivalent_wavevectors": 2, "frequency_cm-1": 25, "speed_km_per_s": 3.3, "lifetime_ps": 11, "percent_of_heat": 2.8}, {"branch": 4, "at": "q = (1/7, 1/5, 0)", "equivalent_wavevectors": 4, "frequency_cm-1": 58, "speed_km_per_s": 5.4, "lifetime_ps": 2.5, "percent_of_heat": 2.5}, {"branch": 4, "at": "q = (1/7, 1/5, 1/9)", "equivalent_wavevectors": 8, "frequency_cm-1": 64, "speed_km_per_s": 4.7, "lifetime_ps": 1.8, "percent_of_heat": 2.4}, {"branch": 1, "at": "q = (0, 1/5, 1/9)", "equivalent_wavevectors": 4, "frequency_cm-1": 27, "speed_km_per_s": 2.7, "lifetime_ps": 8.6, "percent_of_heat": 2.1}], "heat_capacity_weighted_anharmonic_linewidth_percent_of_frequency": 7.0, "cubic_forces_at_classical_thermal_displacements_percent_of_harmonic": 26, "four_phonon_percent_of_heat_carrying_phonons_scattering": 17, "tunnelling_percent_of_conductivity": 39}, "ground_state": {"method": "r²SCAN", "program": "dft", "energy_above_hull_meV_per_atom": 15, "magnetic_order": "ferromagnetic"}, "notes_on_the_results": {"notes": ["The conductivity would be 14% higher without four-phonon scattering, and unchanged in the relaxation-time approximation.", "Our own correction for the longest sound waves, which phono3py's mesh samples poorly, gives 10% of the conductivity.", "The grains' walls are taken to scatter every phonon. The conductivity in grains includes 0.40 W/(m K) of tunnelling, which was calculated again with the walls' scattering added to the modes' widths. The values by axis within one grain include tunnelling.", "Tunnelling isn't calculated again for the mean values without four-phonon scattering and with one isotope of each element, but is held at 0.40 W/(m K).", "By the fitted force constants, the lowest optical mode at Γ is 52 cm⁻¹, with 42% of its kinetic energy on Y, 30% on Mn and 27% on S (25% on S2); and the lowest mode of the waves that double the cell, at q = (0, 1/2, 0), is 43 cm⁻¹, moving the atoms mostly along c, with 40% of its kinetic energy on Y, 34% on S (25% on S2) and 26% on Mn. A mode can be low because its atoms are heavy, so these shares needn't show which atom is held most loosely.", "At 600 K its phonons are strongly damped. Heat then also shifts their frequencies, which is left out, and can change the value by a third or more.", "A separate calculation of its harmonic spectrum, by frozen waves, found no imaginary mode at its own wavevectors.", "The remaining notes are on the crystal's structure and ground state.", "The gap depends on the magnetic order: on the k-points of the final runs in r²SCAN, an order with opposed spins at +9.5 meV per Mn has a gap of about 0.3 eV, where the given order has none.", "The ground state's bands, in r²SCAN, touch or overlap only slightly, and that functional can close a real gap."]}, "run_times": {"this_property": ["Drawing of randomly displaced supercells: 3 s on 4 vCPUs (AMD EPYC).", "r²SCAN single point, 74 runs (spin-polarised): from 43 s (60 atoms, 18 k-points) to 5.0 min (100 atoms, 40 k-points) on 16 vCPUs (AMD EPYC), summing to 1.9 h.", "phono3py and FourPhonon, phonon Boltzmann transport with three-phonon scattering and randomly sampled four-phonon processes, after a fit of force constants to given forces (20 atoms, 315 three-phonon q-points): 4.9 min on 16 vCPUs (AMD EPYC).", "Together these used 32 vCPU-hours."]}}